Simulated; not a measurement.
{"material": "amorphous Sb₄₃Ag₇Se₅₀", "nominal_atomic_percent": {"Ag": 7.0, "Sb": 43.0, "Se": 50.0}, "how_its_cells_were_made": "The learned potential PET-MAD-S 1.6 cooled 6 melts of about 100 atoms (starting temperature 1000 to 1100 K) at 8.1 to 8.8 K/ps, under 1 GPa and with its pressure corrected to DFT's, to 45% of their starting temperature, and then to 300 K in a few ps. VASP, in r²SCAN+rVV10 without spin, then relaxed each glass's atoms and volume at 0 K. The melts were cooled under a load, which was chosen to bring six trial glasses near their measured densities. So fast a quench leaves more disorder than a real glass has, and the composition may really crystallise or unmix.", "cell": "Number 5 of 6. One cell's values scatter about the glass's.", "atoms_in_the_cell": {"Ag": 7, "Sb": 43, "Se": 50}, "structure": {"method": "A learned potential's quench, last relaxed in r²SCAN+rVV10 by our DFT code.", "cubic_cell_side_angstrom": 14.332, "positions_angstrom": {"Ag": [[9.44, 8.3, 12.21], [13.76, 4.59, 2.03], [11.69, 5.34, 7.08], [9.17, 2.54, 9.58], [13.58, 7.41, 2.33], [2.4, 11.24, 5.08], [12.12, 1.98, 12.81]], "Sb": [[4.45, 0.59, 2.17], [2.46, 0.92, 5.76], [9.29, 2.46, 1.29], [9.75, 8.91, 4.05], [13.5, 2.06, 8.68], [0.14, 11.53, 2.59], [12.98, 10.23, 10.19], [9.71, 13.41, 12.17], [5.24, 9.21, 4.12], [3.21, 1.27, 12.85], [2.17, 7.76, 11.03], [3.68, 4.22, 5.23], [0.96, 5.34, 14.13], [14.08, 8.52, 5.48], [7.59, 6.44, 7.97], [11.37, 10.76, 0.49], [2.39, 7.12, 2.69], [11.13, 10.15, 7.93], [6.92, 13.2, 8.0], [8.06, 5.37, 4.3], [3.31, 0.07, 9.5], [13.13, 7.44, 10.94], [9.49, 5.57, 12.35], [0.08, 0.83, 1.7], [13.13, 2.43, 5.01], [7.91, 11.39, 6.0], [14.2, 13.26, 11.71], [1.5, 4.98, 11.29], [4.76, 11.76, 13.51], [7.85, 0.67, 4.5], [11.89, 7.67, 13.54], [4.91, 3.69, 9.44], [5.87, 8.99, 11.21], [10.26, 6.36, 2.62], [1.17, 10.37, 8.71], [6.68, 8.78, 1.08], [9.24, 8.5, 9.39], [3.73, 6.03, 0.29], [11.14, 5.59, 9.9], [3.13, 7.08, 7.08], [11.12, 13.58, 7.38], [11.33, 13.63, 0.2], [6.55, 1.7, 12.88]], "Se": [[7.53, 4.65, 9.96], [0.06, 10.98, 6.39], [7.64, 7.91, 5.3], [6.7, 2.67, 1.05], [7.13, 9.94, 9.04], [4.31, 11.1, 11.03], [0.63, 1.46, 12.27], [12.73, 9.78, 3.41], [11.95, 0.02, 10.89], [2.39, 2.33, 8.71], [11.77, 7.99, 6.59], [13.98, 11.2, 0.08], [9.17, 1.89, 12.28], [9.82, 13.12, 5.06], [12.5, 5.77, 4.06], [13.94, 4.05, 6.94], [9.3, 12.87, 9.07], [4.65, 6.11, 3.72], [12.88, 13.57, 3.12], [2.94, 9.68, 2.72], [3.64, 8.21, 13.2], [14.19, 0.37, 6.28], [4.2, 6.91, 9.42], [5.85, 11.8, 4.45], [2.54, 13.64, 3.64], [3.07, 2.4, 0.9], [11.66, 5.15, 13.78], [7.42, 1.2, 6.98], [9.15, 4.81, 6.65], [0.68, 13.17, 9.25], [4.06, 9.46, 6.5], [0.34, 7.85, 0.03], [10.95, 1.87, 7.67], [8.59, 10.25, 2.13], [5.09, 2.15, 4.17], [5.86, 1.28, 9.88], [2.67, 13.19, 13.95], [7.66, 6.51, 1.11], [0.9, 2.69, 3.46], [5.69, 4.23, 6.74], [3.65, 13.32, 7.1], [10.67, 10.72, 12.32], [6.75, 13.48, 13.47], [7.45, 9.91, 13.1], [12.48, 2.44, 1.06], [3.86, 4.13, 12.08], [9.19, 14.23, 1.55], [12.68, 3.7, 10.7], [0.8, 7.6, 8.07], [9.42, 2.68, 3.98]]}}, "density": {"method": "The volume that VASP's r²SCAN+rVV10 gave after the learned potential's quench.", "known_error": "It was about 4% under the measured density in 32 chalcogenide glasses and films.", "g_per_cm3": 5.61}, "thermal_conductivity": {"method": "Calculated by the harmonic theory of Allen and Feldman, in r²SCAN+rVV10 without spin, by our plane-wave PAW DFT code. That relaxed the cell's atoms again at its volume, to 0.003 eV/Å, and found its force constants by perturbation theory, at 420 eV and Γ. They were interpolated to 4×4×4 wavevectors, with the long-ranged forces of the Born charges. A mode's diffusivity sums its couplings to the others by the heat flux, and we gave that sum's delta function a Gaussian's standard deviation of 0.33 meV, which is four spacings of the lower half of the modes. The modes have Bose–Einstein statistics, and the structure is frozen at every temperature. Anharmonicity, the long free paths of sound waves, any electrons' heat and a film's interfaces are left out.", "known_error": "It usually reads low, and it failed its check on changes. For about 35 chalcogenide glasses and films at room temperature, it gave a median of about 0.75 of the measured value, and 0.6 to 1.15 for eight in ten. Most bulk selenides read about 0.7, as did Ge₂Sb₂Te₅, the best-measured film, while one laboratory's films and two Te-rich glasses mostly read high. It followed the changes among bulk Ge–Ga–Se glasses, but among like tellurides it did worse than assuming none. Other temperatures are unchecked, and many such glasses soften or crystallise below 600 K.", "at_300_k_w_per_m_k": 0.193, "along_x_y_and_z_at_300_k_w_per_m_k": [0.2, 0.173, 0.205], "by_temperature_w_per_m_k": {"100 K": 0.174, "150 K": 0.185, "200 K": 0.189, "250 K": 0.191, "300 K": 0.193, "400 K": 0.194, "500 K": 0.194, "600 K": 0.195}}, "dielectric_response": {"method": "Perturbation theory in r²SCAN+rVV10 by our DFT code, on one shifted k-point, with the ions' part from the harmonic modes at Γ. One soft mode can dominate that part in a cell.", "known_error": "These weren't checked against measurements, and defect levels in a quenched cell's gap can inflate them. In 99 chalcogenide cells the electronic constant was a median 6% above that of a method in VASP, and the static one 9%. In this cell, the program warned that the k-points may be too few for this response.", "electronic_dielectric_constant": 13.9, "static_dielectric_constant": 32.1, "mean_born_charges_e": {"Ag": 1.13, "Sb": 2.61, "Se": -2.4}}, "run_times": ["r²SCAN+rVV10 relaxation, perturbation theory with a field and Allen–Feldman sums in our DFT code (100 atoms): 3,861 s on 16 vCPUs (AMD EPYC)."]}